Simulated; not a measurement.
{"formula": "Cs2NaPmCl6", "space_group": "Fm-3m", "property": "band gap", "method": {"name": "HSE06, without phonons or spin–orbit coupling", "program": "our DFT code"}, "notes": ["Real 4f levels can lie within the gap, and absorb light below it.", "The remaining notes are on the crystal's structure and ground state.", "Pm is calculated as trivalent, with its 4f electrons held in the core, so their moment and levels are left out. Its PAW file is pslibrary's, regenerated with an added f projector that was set by agreement with VASP."], "structure": {"cell": {"a": 10.775}, "sites": [["Cs", "8c", 0.25, 0.25, 0.25], ["Na", "4a", 0, 0, 0], ["Pm", "4b", 0.5, 0.5, 0.5], ["Cl", "24e", 0.2502, 0, 0]], "relaxed_in": "r²SCAN+rVV10", "starting_structure": "a guess, made by putting other elements into another crystal's structure, and relaxing or resizing it with learned potentials"}, "values": {"band_gap_eV": 6.35, "gap_type": "direct", "valence_top_at": "Γ", "conduction_bottom_at": "Γ", "least_direct_gap_eV": 6.35}, "ground_state": {"method": "r²SCAN+rVV10", "program": "our DFT code", "energy_above_hull_meV_per_atom": 0, "band_gap_eV": 5.48, "magnetic_order_without_4f_moments": "none"}, "notes_on_the_results": {"on_the_method": {"known_error": "In our tests on 19 halides to which it gave over 6 eV, HSE06 was 2 eV narrower than the measured gap on average."}}, "run_times": {"this_property": ["Our DFT code, HSE06 single point with band energies (10 atoms, 16 k-points, bands at 2 k-points): 26 s on 16 vCPUs (Intel Xeon)."]}}